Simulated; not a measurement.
{"formula": "CsBr", "space_group": "Pm-3m", "property": "relaxed structure and formation energy", "method": {"name": "r²SCAN+rVV10", "program": "dft", "known_error": "On compounds with a large volume per atom in our tests, it missed measured formation enthalpies by 0.06 eV per atom and volumes by 1.7% on average. Its competing phases and elements may have used one too. Put on one zero, their energies agreed within 0.13 meV per atom in nine of ten, but about one magnetic run in fifty ended in another state."}, "notes": ["A learned potential took the relaxation's first steps, and DFT finished it. No distortion of lower symmetry was looked for, except any that an order of spins or orbitals brings, so the crystal may be unstable against one.", "The hull is built from a list of measured and predicted phases of these elements, in the same method. Most of those were relaxed by a learned potential and then loosely by DFT, which in a few left the potential's cell as it was.", "The formation energy is relative to bcc Cs and solid Br₂.", "The gap of a halide in r²SCAN+rVV10 is typically 25 to 35% too narrow, by our tests."], "structure": {"cell": {"a": 4.261}, "sites": [["Cs", "1a", 0, 0, 0], ["Br", "1b", 0.5, 0.5, 0.5]], "relaxed_in": "r²SCAN+rVV10", "before_relaxation": {"source": "a measured one from the Crystallography Open Database", "space_group": "Pm-3m", "cell": {"a": 4.286}, "sites": [["Cs", "1a", 0, 0, 0], ["Br", "1b", 0.5, 0.5, 0.5]]}}, "values": {"formation_energy_eV_per_atom": -2.06, "energy_above_hull_meV_per_atom": 0, "cohesive_energy_eV_per_atom": 3.19, "band_gap_eV": 5.29, "gap_is_direct": true, "least_direct_gap_eV": 5.29, "density_g_per_cm3": 4.57, "volume_Å3_per_atom": 38.67, "magnetic_order": "none", "dimensions_of_bonding": 3, "is_polar": false, "nearest_neighbours_Å": {"Cs–Br": 3.69}, "neighbours": {"Cs": "8 Br at 3.69 Å [CsBr₈ cube]", "Br": "8 Cs at 3.69 Å"}, "lowest_mixture_of_other_formulas": [{"formula": "Cs6Br5", "space_group": "C2/m", "share_of_atoms": 0.786, "formation_energy_eV_per_atom": -1.818, "structure_is_from": "Alexandria"}, {"formula": "CsBr2", "space_group": "C2/m", "share_of_atoms": 0.214, "formation_energy_eV_per_atom": -1.391, "structure_is_from": "Alexandria"}], "energy_above_that_mixture_meV_per_atom": -334}, "measured": ["Measured at an unlisted temperature: a = 4.286 Å (Wyckoff, Crystal Structures, volume 1, 1963; COD 9008788). That cell is probably in the old kX units, and so may be 0.2% too short. The relaxed volume is 1.7% smaller.", "The measured enthalpy of formation is −2.103 eV per atom, at 298 K, taken here to be of the form with space group Pm-3m (assessed by Wagman et al., NBS Technical Note 270-8, 1981). Measured enthalpies take bromine as liquid, and the calculation as solid.", "The measured band gap is 7.3 eV, at an unstated temperature, taken here to be of the form with space group Pm-3m (quoted by Aguado et al., arXiv:cond-mat/9809176, 1998).", "The measured bulk modulus is 15.8 GPa, at room temperature, from an average of tabulated values (assessed by Solovyeva and von Lilienfeld, arXiv:1605.08080, 2016).", "The measured isotropic Poisson's ratio is 0.27, at 298 K (quoted by Belomestnykh et al., 2004).", "The measured Debye temperature is 149 K, from the elastic constants, on a single crystal (Vallin et al., Journal of Applied Physics, 1964).", "The measured melting point is 908 K (quoted by Sangster and Pelton, Journal of Physical and Chemical Reference Data, 1987).", "The measured heat capacity is 26.45 J/(K·mol of atoms), at 298 K (quoted by the CRC Handbook of Chemistry and Physics, 2000).", "The measured standard entropy is 56.55 J/(K·mol of atoms), at 298 K (quoted by the CRC Handbook of Chemistry and Physics, 2000).", "The measured linear thermal expansion is 47.4 × 10⁻⁶/K, at room temperature (quoted by Li, Journal of Physical and Chemical Reference Data, 1976).", "The measured Grüneisen parameter is 1.93, at 298 K (quoted by Belomestnykh et al., 2004).", "The measured highest infrared-active phonon that isn't an LO mode is 74 cm⁻¹, at room temperature, by far-infrared transmission, on a film (Fuller, thesis, 1965).", "The measured static permittivity is 6.38, at 4.2 K (quoted by Li, Journal of Physical and Chemical Reference Data, 1976).", "The measured electronic permittivity is 2.83 (quoted by Buongiorno Nardelli et al., arXiv:cond-mat/9408044, 1994).", "The measured refractive index is 1.671, for light of 2,000 nm, at 27 °C, on a single crystal (quoted by Ballard et al., University of Michigan Report 2389-11-S, 1959).", "The measured elastic constants are C₁₁ = 34.4 GPa, C₁₂ = 10.3 GPa and C₄₄ = 9.99 GPa, at 4.2 K, on a single crystal (Vallin et al., Journal of Applied Physics, 1964).", "A measured enthalpy of formation is usually for about 298 K, and from the elements in their standard states. It includes zero-point motion and the heat that the compound and its elements take up from 0 K, which a calculated formation energy leaves out.", "A measured gap includes the effects of vibrations and of spin–orbit coupling, which usually narrow it, and an optical one is lower again by the exciton's binding. Where the gap is indirect, a value that isn't said to be direct or indirect may be the lowest direct gap.", "Measured: band gap 7.3 eV.", "Measured: band gap 7.18 eV.", "Measured: band gap 7.3 eV (CsCl type, mostly low-temperature values).", "Measured: cohesive energy 591 kJ/mol (heats of formation).", "Measured: cohesive energy 139.7 kcal/mol.", "Measured: density 4.43 g/cm³ (CsCl type).", "Measured: density 4.456 g/cm³ (CsCl structure).", "Measured: density 4.45 g/cm³ (CsCl structure, 293 K, X-ray).", "Measured: formation enthalpy -97.64 kcal/mol, or -2.117 eV/atom (298 K).", "Measured: formation enthalpy -395 kJ/mol (298 K).", "Measured: formation enthalpy -97.64 kcal/mol (298 K)."], "notes_on_the_results": {"notes": ["Only estimates put some other structures of this formula higher, so one may still be lower. They rest on stored DFT results in the DFT code's r²SCAN, shifted by a fit to the scale of the DFT code's r²SCAN+rVV10. Only the shift depends on structures that a learned potential relaxed. The nearest is in space group Fm-3m, and is estimated to lie about 30 meV per atom higher.", "The relaxed crystal is itself among the listed phases, one from the Materials Project, and the Materials Project or the COD lists a sample in its space group.", "No moments survive from a start with parallel spins.", "The band gap is direct, at Γ."]}, "run_times": {"relaxation_and_ground_state": ["The learned potential PET-MAD, first guess at the structure, which DFT may not use (2 atoms): 14 s on 4 vCPUs (Intel Xeon).", "r²SCAN+rVV10 single point (2 atoms, 108 k-points, spin-polarised): 4 s on 4 vCPUs (AMD EPYC).", "r²SCAN+rVV10 relaxation, 2 runs (2 atoms): 6 s (108 k-points, 5 steps) and 7 s (500 k-points, 4 steps) on 4 vCPUs (AMD EPYC).", "r²SCAN+rVV10 single point with band energies, 2 runs (2 atoms, 108 k-points): 4 s (bands at 2 k-points) and 6 s (bands at 48 k-points) on 4 vCPUs (AMD EPYC).", "Together these used 2.7 vCPU-minutes."]}}